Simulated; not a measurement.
{"formula": "HfPt", "space_group": "Cmcm", "property": "electron–phonon coupling and superconductivity", "method": {"name": "An attempt at harmonic phonons and their coupling to the electrons by linear response in PBEsol, with spin–orbit coupling", "program": "dft", "known_error": "In our tests on 11 heavy superconductors it gave 0.4 to 3.4 times the measured transition temperatures, and typically 0.8 times."}, "notes": ["The second relaxation has no spin–orbit coupling.", "It's in PBEsol since we don't run r²SCAN's linear response with spin–orbit coupling."], "values": {"electron_phonon_coupling_lambda": null, "superconducting_temperature_K": null}, "structure": {"cell": {"a": 3.381, "b": 10.321, "c": 4.277}, "sites": [["Hf", "4c", 0, 0.1421, 0.25], ["Pt", "4c", 0, 0.4074, 0.25]], "relaxed_in": "r²SCAN", "starting_structure": "a calculated one from the Materials Project"}, "ground_state": {"method": "r²SCAN", "program": "dft", "energy_above_hull_meV_per_atom": 0, "magnetic_order": "none"}, "notes_on_the_results": {"notes": ["No value is given. In PBEsol it has an imaginary harmonic phonon, of 1.5i meV at q = (0.5, 0.5, 0.5) in the reciprocal axes of the cell that is given, which is small enough to be an error of the meshes or the functional. Over the two modes of that frequency, Pt has 56% of the atoms' mean square displacement and Hf 44%. That displacement is 57% along a and 41% along c. Of the mean square motion between Pt and its nearest neighbours (Hf and Pt), 3% is along the bonds and the rest across them. The interpolated phonons have a larger imaginary one, of 2.7i meV, which may be a real instability or the interpolation's fault. There were 3 runs, in which the phonons' mesh, the k-points and the Fermi surface's mesh stood for supercells of the following widths. At 13, 38 and 103 Å, some phonons came out imaginary between the calculated wavevectors. At 14, 29 and 115 Å, a calculated phonon was imaginary, at 1.6i meV. At 17, 33 and 100 Å, a calculated phonon was imaginary, at 1.5i meV. No larger mesh was tried, by our limits on a calculation's memory and time. For the linear response, the crystal was first relaxed again in PBEsol, where its volume is 1.8% smaller."]}, "run_times": {"this_property": ["PBEsol single point (4 atoms, 144 k-points): 5 s on 4 vCPUs (AMD EPYC).", "PBEsol relaxation (4 atoms, 540 k-points, 6 steps): 13 s on 4 vCPUs (AMD EPYC).", "PBEsol relaxation (4 atoms, 3,000 k-points, 6 steps): 14 s on 16 vCPUs (AMD EPYC).", "PBEsol+SOC DFPT electron–phonon coupling with its ground state, Boltzmann resistivity and Eliashberg equations, completed despite an imaginary phonon, 3 runs (4 atoms): from 30 min (288 k-points, 36-point q-mesh, 18,432-point fine k- and q-mesh) to 40 min (384 k-points, 48-point q-mesh, 10,368-point fine k- and q-mesh) on 60 vCPUs (Intel Xeon), summing to 1.7 h.", "Together these used 101 vCPU-hours."]}}